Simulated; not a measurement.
{"formula": "SrTi4N6", "space_group": "Cmcm", "property": "electric field gradients and quadrupole couplings", "method": {"name": "r²SCAN", "program": "dft", "known_error": "In our tests on 74 crystals, 83 quadrupole couplings of various elements lay typically 10% from the measured ones, and within 25% four times in five, though small ones can be far off."}, "notes": ["The gradients are for atoms at rest. Vzz is the tensor's principal value of largest size. A coupling is the size of eQVzz/h, for the isotope's tabulated quadrupole moment Q (Stone, IAEA, INDC(NDS)-0833, 2021). A site's number counts its element's sites in the structure's order."], "structure": {"cell": {"a": 3.023, "b": 10.049, "c": 15.934}, "sites": [["Sr", "4c", 0, 0.1508, 0.25], ["Ti", "8f", 0, 0.104, 0.6354], ["Ti", "8f", 0, 0.3705, 0.5479], ["N", "4a", 0, 0, 0], ["N", "4c", 0, 0.8481, 0.25], ["N", "8f", 0, 0.262, 0.0815], ["N", "8f", 0, 0.4746, 0.6462]], "relaxed_in": "r²SCAN", "starting_structure": "a calculated one from the Alexandria database"}, "values": {"sites": {"Sr": {"Vzz_1e21_V_per_m2": -7.82, "asymmetry": 0.52, "isotope": "87Sr", "quadrupole_coupling_size_MHz": 57.7, "highest_NQR_line_MHz": 9.4}, "Ti1": {"Vzz_1e21_V_per_m2": 2.17, "asymmetry": 0.29, "isotope": "49Ti", "quadrupole_coupling_size_MHz": 13.0, "highest_NQR_line_MHz": 2.76}, "Ti2": {"Vzz_1e21_V_per_m2": -1.9, "asymmetry": 0.53, "isotope": "49Ti", "quadrupole_coupling_size_MHz": 11.3, "highest_NQR_line_MHz": 2.36}, "N1": {"Vzz_1e21_V_per_m2": -0.73, "asymmetry": 0.28, "Vzz_axis": "at 57° to its shortest bond (to Ti)", "isotope": "14N", "quadrupole_coupling_size_MHz": 0.359, "highest_NQR_line_MHz": 0.294}, "N2": {"Vzz_1e21_V_per_m2": -1.83, "asymmetry": 0.59, "Vzz_axis": "along c", "isotope": "14N", "quadrupole_coupling_size_MHz": 0.905, "highest_NQR_line_MHz": 0.812}, "N3": {"Vzz_1e21_V_per_m2": 0.31, "asymmetry": 0.67, "Vzz_axis": "along a", "isotope": "14N", "quadrupole_coupling_size_MHz": 0.153, "highest_NQR_line_MHz": 0.14}, "N4": {"Vzz_1e21_V_per_m2": -1.92, "asymmetry": 0.67, "Vzz_axis": "towards a neighbouring Ti", "isotope": "14N", "quadrupole_coupling_size_MHz": 0.95, "highest_NQR_line_MHz": 0.873}}}, "ground_state": {"method": "r²SCAN", "program": "dft", "energy_above_hull_meV_per_atom": 59, "magnetic_order": "none"}, "notes_on_the_results": {"notes": ["By Löwdin's projections, N1's p orbital along the axis of Vzz holds 1.44 electrons, and the two across it 1.43 each on average; N2's p orbital along the axis of Vzz holds 1.38 electrons, and the two across it 1.35 each on average; N4's p orbital along the axis of Vzz holds 1.41 electrons, and the two across it 1.37 each on average. These counts move charge from anions to cations, so they compare only between sites with like neighbours, and to about 0.03 electron. In our tests an imbalance of under 0.2 electron followed the gradient poorly.", "The remaining notes are on the crystal's structure and ground state.", "At its size, the gap in r²SCAN is typically 20 to 40% too narrow, by our tests, and can be under half the real one."]}, "run_times": {"this_property": ["r²SCAN single point with electric field gradients (22 atoms, 160 k-points): 26 s on 4 vCPUs (AMD EPYC).", "r²SCAN single point (22 atoms, 160 k-points): 40 s on 4 vCPUs (AMD EPYC).", "Together these used 4.4 vCPU-minutes."]}}